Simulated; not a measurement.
{"formula": "MnFe4", "space_group": "I4/m", "property": "magnetic moments under pressure", "method": {"name": "r²SCAN, from cells of slightly less and more volume with the shape and atoms relaxed, at 0 K", "program": "dft", "known_error": "In our tests of r²SCAN on three strongly magnetic metals, the net moment's fall with pressure was within 12% of the measured one in two of them, but three times too small in YFe₂, and in 29 crystals whose d ln m/d ln V was 1 or more, another meta-GGA found no magnetic order in half, and typically differed by a factor of two in the rest."}, "notes": ["The remaining notes are on the crystal's structure and ground state.", "r²SCAN puts the magnetic metals Cr, Fe and Co too low in energy beside many of their compounds, so one that has been made can seem unstable, most of all where that element is among its competing phases.", "r²SCAN can give a metal moments that are too large, or that the real one lacks, and can choose the wrong order."], "caution": "The crystal's structure or ground state is in some doubt; see the notes after the results.", "structure": {"cell": {"a": 6.538, "c": 2.895}, "sites": [["Mn", "2a", 0, 0, 0], ["Fe", "8h", 0.1893, 0.3891, 0]], "relaxed_in": "r²SCAN", "starting_structure": "a calculated one from the Alexandria database"}, "values": {"log_moment_slope_with_log_volume": 0.5, "hydrostatic_bulk_modulus_GPa": 149}, "ground_state": {"method": "r²SCAN", "program": "dft", "energy_above_hull_meV_per_atom": 84, "magnetic_order": "ferromagnetic"}, "notes_on_the_results": {"notes": ["With 2% less and more volume (steps of 0.02 in ln V), and the shape and atoms relaxed, in the same magnetic order, the pressure changes by +3.09 and −2.86 GPa, which is a bulk modulus of 149 GPa. Each 1% of volume changes a by 0.34% and c by 0.32%.", "The integral of the spin density's size, which is 3.13 μB per atom, changes by −1.04% when squeezed and by +0.98% when stretched, so d ln m/d ln V is 0.50. The net moment changes by −0.125 and +0.117 μB per formula unit.", "The remaining notes are on the crystal's structure and ground state.", "The crystal's relaxation moved far from the starting structure."]}, "run_times": {"this_property": ["r²SCAN relaxation in a fixed cell, 7 runs (5 atoms, 1,536 k-points, spin-polarised): from 8 s (1 step) to 16 s (3 steps) on 16 vCPUs (AMD EPYC), summing to 92 s."]}}